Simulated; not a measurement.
{"formula": "MgTeO4", "space_group": "P2/c", "property": "point defect", "of": {"defect": "Sb on Te's site"}, "method": {"name": "DD-RSH-CAM supercell at one k-point, with the atoms held where r²SCAN left them after a search in PBEsol, and corrected for its size", "program": "VASP 6.6.1, with our DFT code for the band gap and the permittivities, and pydefect 0.10.1 for the correction", "known_error": "Four deep acceptors' levels were 0.4 to 1.2 eV deeper than measured."}, "notes": ["Charges from +1 to −1 were calculated, in a supercell of 96 atoms whose images lie 10.9 Å apart. There, at one mean-value k-point, away from Γ, VASP relaxed eleven defect structures with PBEsol, and then, with r²SCAN, the best at each charge that the defect held. A relaxation stops, often at its first step in the second functional, once it is predicted to gain under 4 meV more in the first or 8 meV in the second, and that gain is counted. One that runs out of steps may have up to 50 meV left. The size correction (after Kumagai and Oba) uses a static permittivity of 8.5 to 11.0 by axis.", "VASP then ran DD-RSH-CAM on three of the defect's structures and on the perfect cell, with the atoms held. Those are the states that were stable in r²SCAN or might become so, and the hybrid hasn't tested any other charge. The valence-band top is the perfect cell's highest level, moved by r²SCAN's step from its k-point to the true top, and the gap of 5.3 eV is DD-RSH-CAM's by our DFT code. These values leave out spin–orbit coupling, which hardly changes the ground state's gap. DD-RSH-CAM's share of exact exchange falls from 100% at short range to 28% at long range, which is the inverse of the crystal's electronic permittivity, and is half way between at 0.3 Å.", "Only the nearest neighbours are listed, so longer bonds may be left out.", "In our tests on nine oxides of Zn, Cd or main-group metals, DD-RSH-CAM's gap was always wider than the measured one, by 0.7 eV on average. So this gap may be too wide, and levels may lie nearer one edge or both than is given.", "The remaining notes are on the crystal's structure and ground state.", "The gap in r²SCAN is typically 20 to 30% too narrow, by our tests."], "caution": "Some of these results are doubtful; see the notes after them.", "structure": {"cell": {"a": 4.689, "b": 5.599, "c": 5.038, "beta": 93.11}, "sites": [["Mg", "2e", 0, 0.1525, 0.25], ["Te", "2f", 0.5, 0.6662, 0.25], ["O", "4g", 0.24, 0.1229, 0.5949], ["O", "4g", 0.2818, 0.395, 0.0665]], "relaxed_in": "r²SCAN", "starting_structure": "a calculated one from the Materials Project"}, "values": {"host_band_gap_eV": 5.33, "stable_charges": [0, -1], "further_charges_may_be_stable": true, "transition_levels": [{"charges": "0/-1", "above_valence_band_eV": 2.63, "below_conduction_band_eV": 2.7}]}, "ground_state": {"method": "r²SCAN", "program": "our DFT code", "energy_above_hull_meV_per_atom": 0, "magnetic_order": "none"}, "notes_on_the_results": {"notes": ["As the Fermi level rises through the gap, the defect's charge goes from 0 to −1. (0/−1) lies 2.63 eV above the valence-band top and 2.70 eV below the conduction-band bottom. No positive state was found to be stable in the gap (but no starting structure put a second hole into the first one's distortion).", "Counting from the valence-band top, the study from r²SCAN's energies, in HSE06's gap of 3.6 eV, has (0/−1) at 1.67 eV. That puts (0/−1) 1.95 eV below HSE06's conduction-band bottom. That study's energy at a charge of 0 isn't plain r²SCAN's, whose self-interaction tends to spread a carrier. The trapped hole's energy is taken from its orbital, as calculated in the same structure without that carrier.", "At a charge of −1, it has 6 O at 1.88 to 2.08 Å, where Te had 6 O at 1.84 to 2.03 Å. At a charge of 0, with one unpaired electron and 86% of the atoms' spin on one O, it has 6 O at 1.87 to 2.05 Å, where Te had 6 O at 1.84 to 2.03 Å.", "At a charge of 0, DD-RSH-CAM leaves a force of 1.4 eV/Å, net of any in the perfect cell, on an atom, so that state might gain up to some tenths of an eV by relaxing. With self-interaction taken out, the study in r²SCAN traps a hole 1.67 eV from the valence-band top, at a charge of 0. Methods can differ by half an eV or more on such a carrier, even on one structure.", "At a charge of +1, r²SCAN's own state would be stable. It is left out, since this method can't put a further hole's energy on the same footing as the trapped first one's, so the defect may well turn positive."]}, "run_times": {"this_property": ["Our DFT code, r²SCAN DFPT permittivity and Born charges with their ground state (12 atoms, 108 k-points, further k-points of its own for the field's response): 20 s on 4 vCPUs (AMD EPYC 9R45).", "Our DFT code, RPA@r²SCAN dielectric matrix at one q-point with its ground state (12 atoms, 4 k-points, 1,185 empty bands, 150 eV screening cutoff): 18 s on 16 vCPUs (Intel Xeon).", "Our DFT code, DD-RSH-CAM single point (12 atoms, 72 k-points): 37 s on 16 vCPUs (AMD EPYC).", "Our DFT code, DD-RSH-CAM's screened stand-in single point with band energies (12 atoms, 72 k-points, bands at 1 k-point): 34 s on 16 vCPUs (Intel Xeon).", "Our DFT code, r²SCAN single point (12 atoms, 72 k-points): 8 s on 4 vCPUs (Intel Xeon Platinum 8488C).", "Our DFT code, HSE06 single point with band energies (12 atoms, 72 k-points, bands at 1 k-point): 50 s on 16 vCPUs (Intel Xeon).", "Our DFT code, r²SCAN single point with band energies (12 atoms, 160 k-points, bands at 4 k-points): 12 s on 4 vCPUs (Intel Xeon).", "Our DFT code, r²SCAN DFPT Γ-point phonons, permittivity and Born charges with their ground state (12 atoms, 108 k-points, further k-points of its own for the field's response): 76 s on 4 vCPUs (AMD EPYC).", "pydefect, finite-size charge corrections, 19 runs: 2 to 3 s each on 4 vCPUs, summing to 43 s.", "Its runs, timed or not, include those on the perfect crystal, and the semilocal search for the defect's structures."]}}